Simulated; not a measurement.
{"formula": "La5CoGe2", "space_group": "Pnma", "property": "altermagnetism and spin splitting", "method": {"name": "r²SCAN", "program": "dft", "known_error": "Its classing of a given order agreed with a second analysis for all 137 antiferromagnets in our tests, so it is as sure as the calculated order and structure."}, "caution": "The crystal's structure or ground state is in some doubt; see the notes after the results.", "values": {"is_altermagnet": false, "largest_spin_moment_within_a_sphere_μB": 0.32}, "structure": {"cell": {"a": 12.742, "b": 8.791, "c": 8.124}, "sites": [["La", "4c", -0.0004, 0.25, 0.0387], ["La", "4c", 0.2083, 0.25, 0.6577], ["La", "4c", 0.2866, 0.25, 0.1739], ["La", "8d", 0.0656, 0.5198, 0.3285], ["Co", "4c", 0.0191, 0.25, 0.4304], ["Ge", "8d", 0.1716, 0.0044, 0.9478]], "relaxed_in": "r²SCAN", "starting_structure": "a calculated one from the Alexandria database"}, "ground_state": {"method": "r²SCAN", "program": "dft", "energy_above_hull_meV_per_atom": 0, "magnetic_order": "antiferromagnetic", "kind_of_order_is_decided_in_this_method": false}, "notes_on_the_results": {"notes": ["In the calculated order, spins are opposed in all of the Co–Co pairs at 4.56 Å. The real crystal's pattern can be another.", "It isn't an altermagnet, since an inversion takes one spin's atoms to the other's, which makes the two spins' bands the same at every k-point. None of the orders that were searched is one.", "The remaining notes are on the crystal's structure and ground state.", "The magnetic order is undecided, since the lowest states are too close to rank with confidence. Only some starts reach its moments, and DFT often gives such a metal moments that the real one lacks, so this one's may not be real."]}}